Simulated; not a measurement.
{"formula": "KHgI3", "space_group": "Pna2_1", "property": "spin–orbit splittings at the band edges", "method": {"name": "r²SCAN with spin–orbit coupling", "program": "dft", "known_error": "In our tests on 11 semiconductors with no atom heavier than tellurium, r²SCAN's split-off energies were typically 5% under the measured ones (in Carrier and Wei, arXiv:cond-mat/0403409), while its gaps are usually too narrow, and its spin splittings have had only one test against measurement (Sakano et al., arXiv:1205.3005)."}, "notes": ["The bands, and so the gap, were made self-consistent with spin–orbit coupling, with no atom moved.", "The remaining notes are on the crystal's structure and ground state.", "The gap of a halide in r²SCAN+rVV10 is typically 25 to 35% too narrow, by our tests.", "With spin–orbit coupling a gap in r²SCAN+rVV10 is usually too narrow, so it needn't be nearer the real one than the gap without."], "caution": "Some of these results are doubtful; see the notes after them.", "values": {"r²SCAN_gap_without_the_coupling_eV": 2.32, "r²SCAN_gap_with_the_coupling_eV": 2.07, "valence_top_at": "Γ", "conduction_bottom_at": "Γ", "valence_spin_splitting_meV": 0, "valence_spin_splitting_coefficient_α_eV_Å": 0.07, "conduction_spin_splitting_meV": 0, "conduction_spin_splitting_coefficient_α_eV_Å": 0.15}, "structure": {"cell": {"a": 8.439, "b": 8.252, "c": 11.653}, "sites": [["K", "4a", 0.1147, 0.0806, 0], ["Hg", "4a", 0.3262, 0.1412, 0.3404], ["I", "4a", -0.0558, 0.6861, 1.0063], ["I", "4a", 0.308, 0.3452, 0.8007], ["I", "4a", 0.2757, 0.3804, 0.1791]], "relaxed_in": "r²SCAN+rVV10", "starting_structure": "a calculated one from the Materials Project"}, "ground_state": {"method": "r²SCAN+rVV10", "program": "dft", "energy_above_hull_meV_per_atom": 1, "magnetic_order": "none"}, "notes_on_the_results": {"notes": ["Without the coupling, the valence edge at Γ has three levels within 156 meV. With it, the second pair of levels there lies 122 meV lower than the first, and the third 375 meV lower. The closest fit to one threefold level has a split-off energy of 294 meV. That doesn't count as a value, since without the coupling another level lies only 155 meV beyond them, and may be among those pairs.", "Without the coupling, the conduction edge isn't a threefold level that lies clear of the other bands, so it gets no split-off energy.", "Spins at the valence edge: the band's two branches lie within 1 meV of each other. Near Γ they part by 2αk, with a linear coefficient α of 0.07 eV Å across [0 0 1] and next to nothing along it. The spins circle round the point at right angles to k, in Rashba's pattern. Their component along any one axis makes up at most 77% of their squared length, with each direction of k weighted by its splitting squared. But the spin–orbit field that splits the branches keeps less to one axis than the spins do, since they follow it more fully along some axes than along others. The field's share, which is the largest α² over the sum of α² along α's three principal axes, is 54%, and counts as the overall share. Rashba's pattern makes up 92% of the spins' squared length, with the same weights.", "Spins at the conduction edge: the band's two branches lie within 1 meV of each other. Near Γ they part by 2αk, with a linear coefficient α of 0.15 eV Å along [1 0 0] and next to nothing across it. The spins keep mostly to one axis, along [0 1 0]. Their component along it makes up 97% of their squared length, with each direction of k weighted by its splitting squared. Rashba's pattern makes up 68% of the spins' squared length, with the same weights.", "The remaining notes are on the crystal's structure and ground state.", "The crystal's relaxation moved far from the starting structure.", "The ground state's band edges weren't searched for again with spin–orbit coupling, so its gap with that may be too wide."]}, "run_times": {"this_property": ["r²SCAN single point (20 atoms, 18 k-points): 28 s on 4 vCPUs (AMD EPYC).", "r²SCAN single point (20 atoms, 72 k-points): 26 s on 16 vCPUs (AMD EPYC).", "r²SCAN single point with band energies (20 atoms, 18 k-points, bands at 47 k-points): 37 s on 16 vCPUs (AMD EPYC).", "r²SCAN single point with band energies (20 atoms, 18 k-points, bands at 4 k-points): 37 s on 4 vCPUs (AMD EPYC).", "r²SCAN+SOC single point with band energies (20 atoms, 18 k-points, with a search for the band edges over many further k-points): 4.3 min on 16 vCPUs (AMD EPYC).", "Together these used 90 vCPU-minutes."]}}